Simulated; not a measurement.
{"formula": "YHf2N3", "space_group": "P-3m1", "property": "surface energy and work function", "of": {"face": "(1 0 -1 1)", "termination": "half a plane of Y, with N at 0.39 Å beneath it as cut"}, "method": {"name": "r²SCAN on a slab", "program": "dft", "known_error": "In our r²SCAN tests, work functions were 0.2 eV too low on average and up to 0.7 (37 faces of 16 crystals), and five elements' mean surface energies within 21% of measurement; compounds' are untested."}, "notes": ["The surface stress is rough: in our test on one face of a metal, it went from 0.8 to 1.9 N/m with the mesh and the thickness.", "The cut leaves half of one plane on each side, and a face that ends in a whole plane can have very different values.", "The cut breaks 21.5 Hf–Hf (3.23 to 3.26 Å), 14.3 Hf–N (2.24 to 2.29 Å), 10.7 Y–Hf (3.32 Å), 10.7 Y–N (2.42 Å) and 10.7 Y–Y (3.26 Å) bonds per nm², for the two new faces together.", "The slab is bare and stoichiometric. A learned potential (PET-OMat) chose its cut and starting positions, from which r²SCAN relaxed it. A reconstruction may have been missed, and no other thickness was tried.", "The values leave out spin–orbit coupling."], "structure": {"cell": {"a": 3.262, "c": 8.09}, "sites": [["Y", "1a", 0, 0, 0], ["Hf", "2d", "1/3", "2/3", 0.3379], ["N", "1b", 0, 0, 0.5], ["N", "2d", "1/3", "2/3", 0.8121]], "relaxed_in": "r²SCAN", "starting_structure": "a calculated one from the Open Quantum Materials Database", "slab": {"atoms": 60, "thickness_A": 13.3, "surface_cell": {"a": 6.52, "b": 8.72, "gamma": 79.2}}}, "values": {"surface_energy_J_per_m2": 1.99, "work_function_eV": 2.54, "tensile_surface_stress_averaged_over_directions_N_per_m": 2.5, "outer_atoms_move_out_from_slab_middle_A": {"Y": 0.16}}, "ground_state": {"method": "r²SCAN", "program": "dft", "energy_above_hull_meV_per_atom": 16, "magnetic_order": "none"}, "notes_on_the_results": {"notes": ["Another cut of this face gives 1.96 J/m², as the mean of its two sides."]}, "run_times": {"this_property": ["The learned potential PET-OMat, first guess at the structure, which DFT may not use (6 atoms): 8 s on 4 vCPUs (Intel Xeon).", "The learned potential PET-OMat, screening and relaxations of candidate slabs, 3 runs (at most 112 atoms): from 27 s (1 face) to 2.4 min (14 faces) on 16 vCPUs (AMD EPYC), summing to 3.5 min.", "r²SCAN relaxation in a fixed cell, 3 runs (cell with vacuum): from 33 s (24 atoms, 84 k-points, 5 steps) to 3.1 min (30 atoms, 48 k-points, 6 steps) on 16 vCPUs, summing to 5.3 min.", "r²SCAN single point, 2 runs (cell with vacuum): 43 s (30 atoms, 102 k-points) and 2.1 min (60 atoms, 63 k-points) on 16 vCPUs (Intel Xeon).", "r²SCAN single point, 4 runs: from 59 s (12 atoms, 1,530 k-points) to 1.8 min (12 atoms, 1,575 k-points) on 4 vCPUs (Intel Xeon), summing to 6.2 min.", "r²SCAN relaxation in a fixed cell (30 atoms, 60 k-points, cell with vacuum, 8 steps): 2.3 min on 16 vCPUs (AMD EPYC).", "r²SCAN single point (30 atoms, 119 k-points, cell with vacuum): 1.9 min on 16 vCPUs (AMD EPYC).", "r²SCAN single point (6 atoms, 2,975 k-points): 79 s on 4 vCPUs (AMD EPYC).", "Together these used 4.7 vCPU-hours.", "These runs were for 4 cuts of its faces together."]}}